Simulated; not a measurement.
{"formula": "Ac2HgF8", "space_group": "C2/m", "property": "orbital make-up of the electronic states", "method": {"name": "r²SCAN, with Löwdin's projections of the states", "program": "our DFT code", "known_error": "In our tests on 61 crystals, our DFT code and VASP agreed within 0.05 eV on a centre and 1 point on a share nine times in ten, but another choice of orbitals often changes a share by 10 to 60% of itself, and typically moves a centre by 0.1 eV, or by 0.3 for an early metal's d and 0.7 for a metal's p."}, "notes": ["Our DFT code projects the states on free atoms' orbitals, made orthogonal by Löwdin's method, and our own script averages over energy, so counts and shares are approximate.", "A shell's centre is the mean energy of the middle 80% of its filled states, over all its element's atoms, and its marks are the means around their 10% and 90% points. Its count includes its share of the bonds, so a formally empty shell has one too.", "What a shell has below the lowest energy that is counted, as in the 2s bands of N, O and F, is left out, so its count can be short.", "Energies are from the valence-band top, and states are counted down to −12 eV, or −17 for Hg 5d. A shell may have gaps between its marks, so its centre is a mean and needn't be a level. Weight in a distant band can pull a mark far out, and the centre too.", "The shares of the highest filled and the lowest empty state are means over any states that are degenerate with them. Those within 0.3 eV can differ, since a flatter band nearby can outweigh that state.", "The d shell of Ac is wide enough to take in part of the neighbours' states, so its weight in the filled states can be too high.", "The f shell of Ac is empty in the free atom, so its count is mixed in from other states, and its weight in the filled states depends much on the projection.", "These states are calculated without spin–orbit coupling, which would split Hg 5d.", "The remaining notes are on the crystal's structure and ground state.", "The gap of a halide in r²SCAN is typically 25 to 35% too narrow, by our tests.", "With spin–orbit coupling a gap in r²SCAN is usually too narrow, so it needn't be nearer the real one than the gap without."], "caution": "Some of these results are doubtful; see the notes after them.", "structure": {"cell": {"a": 14.52, "b": 4.233, "c": 5.654, "beta": 112.35}, "sites": [["Hg", "2a", 0, 0, 0], ["Ac", "4i", 0.3353, 0, 0.3367], ["F", "4i", 0.0974, 0, 0.7885], ["F", "4i", 0.1645, 0, 0.3848], ["F", "4i", 0.2848, 0, 0.8676], ["F", "4i", 0.4872, 0, 0.7365]], "relaxed_in": "r²SCAN", "starting_structure": "a calculated one from the Alexandria database"}, "values": {"filled_shells": {"Hg 5d": {"electrons_per_atom": 9.9, "centre_eV": -3.36, "lower_mark_eV": -4.6, "upper_mark_eV": -0.8}, "Ac 6d": {"electrons_per_atom": 0.8, "centre_eV": -2.51, "lower_mark_eV": -4.1, "upper_mark_eV": -1.3}, "Ac 5f": {"electrons_per_atom": 0.4, "centre_eV": -2.14, "lower_mark_eV": -4.6, "upper_mark_eV": -0.9}, "F 2p": {"electrons_per_atom": 5.6, "centre_eV": -1.8, "lower_mark_eV": -3.6, "upper_mark_eV": -0.7}}, "shares_within_0.3_eV_of_the_valence_band_top_percent": {"F 2p": 68, "Hg 5d": 27, "Ac 6d": 1, "Ac 5f": 1, "the rest": 3}, "shares_within_0.3_eV_of_the_conduction_band_bottom_percent": {"F 2p": 18, "Hg 5d": 2, "Ac 6d": 1, "Ac 5f": 1, "the rest": 79}, "shares_of_the_highest_filled_state_percent": {"F 2p": 67, "Hg 5d": 29, "Ac 5f": 1, "the rest": 2}, "shares_of_the_lowest_empty_state_percent": {"F 2p": 15, "Hg 5d": 2, "Ac 5f": 1, "the rest": 82}}, "ground_state": {"method": "r²SCAN", "program": "our DFT code", "energy_above_hull_meV_per_atom": 37, "magnetic_order": "none"}, "notes_on_the_results": {"notes": ["The rest of the states lies in shells that aren't named, such as most elements' outer s, or in no orbital, as between the atoms. At the conduction-band bottom it is so large that the named shells are a poor description. Most metals' empty p shells aren't projected on, so their neighbours' counts and shares take in part of that weight."]}, "run_times": {"this_property": ["Our DFT code, r²SCAN single point with density of states (11 atoms, 180 k-points, 2,156-point k-mesh for the density of states): 63 s on 16 vCPUs (Intel Xeon)."]}}